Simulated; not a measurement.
{"material": "amorphous C₅₉H₃₂Si₉ at 2.151 g/cm³", "nominal_atomic_percent": {"C": 59.0, "H": 32.0, "Si": 9.0}, "how_its_cells_were_made": "Learned potentials (NEPs) cooled 6 melts of about 131 atoms (starting temperature 4000 K) at 8.8 to 140 K/ps, at the stated density. Of several coolings of each, the amorphous one of lowest energy was annealed by the learned potential PET-MAD. The amorphous ones were 6 from NEP89. VASP, in r²SCAN+rVV10 without spin, then relaxed each glass's atoms at 0 K. Springs hindered gas molecules from forming while it was hot. The density is an input. So fast a quench leaves far more dangling bonds than a real film has, and the composition may really crystallise or unmix.", "remarks": ["Some of these results are doubtful; see the notes after them."], "cell": "Number 4 of 6. One cell's values scatter about the glass's.", "atoms_in_the_cell": {"C": 77, "H": 42, "Si": 12}, "structure": {"method": "A learned potential's quench, last relaxed in r²SCAN+rVV10 by our DFT code.", "cubic_cell_side_angstrom": 10.023, "positions_angstrom": {"C": [[0.19, 3.41, 5.1], [2.83, 3.01, 9.75], [4.65, 3.52, 5.92], [0.19, 9.68, 8.69], [1.22, 3.48, 7.37], [2.94, 6.2, 3.59], [1.86, 8.25, 4.47], [7.61, 4.99, 4.61], [8.18, 1.89, 1.54], [6.14, 0.17, 5.22], [1.54, 7.48, 2.15], [1.92, 8.41, 6.96], [0.47, 5.52, 6.17], [7.5, 2.19, 7.93], [2.69, 3.39, 7.32], [8.97, 2.26, 7.97], [9.42, 7.55, 6.09], [5.43, 8.68, 2.69], [9.38, 0.42, 9.51], [2.39, 5.28, 1.23], [0.56, 7.65, 7.28], [3.94, 6.31, 4.53], [9.77, 4.03, 3.91], [0.32, 1.95, 5.14], [3.34, 1.91, 3.16], [8.05, 0.53, 1.52], [6.07, 5.51, 8.31], [5.58, 2.22, 9.37], [7.44, 5.24, 8.94], [6.54, 6.08, 4.71], [1.9, 6.69, 0.98], [9.75, 6.24, 5.27], [5.21, 9.27, 8.16], [7.79, 9.72, 2.75], [7.33, 8.28, 7.28], [0.57, 5.46, 8.66], [4.32, 0.83, 3.42], [9.01, 5.37, 4.13], [4.95, 1.92, 0.69], [2.48, 1.71, 1.9], [5.21, 5.5, 4.28], [0.74, 4.15, 8.66], [5.59, 6.9, 8.46], [5.12, 3.96, 4.59], [6.97, 2.16, 9.23], [2.83, 5.03, 2.72], [5.41, 2.9, 6.96], [3.13, 4.54, 0.14], [0.62, 4.14, 6.17], [4.65, 0.48, 4.84], [8.13, 7.33, 6.8], [8.13, 2.46, 0.17], [3.42, 2.93, 8.4], [1.14, 2.58, 1.81], [7.33, 7.89, 1.24], [9.42, 1.2, 4.2], [9.98, 8.32, 8.53], [2.76, 7.57, 0.1], [6.86, 8.64, 2.27], [5.27, 0.57, 1.17], [3.65, 7.12, 5.67], [2.01, 7.27, 3.42], [4.79, 2.63, 8.24], [8.4, 8.43, 0.38], [0.95, 6.2, 7.4], [9.38, 1.91, 9.4], [3.31, 3.71, 6.13], [9.95, 9.86, 3.85], [1.13, 9.42, 4.46], [2.57, 7.97, 5.69], [6.08, 8.07, 8.0], [9.08, 9.09, 3.17], [8.47, 9.82, 0.34], [6.76, 2.59, 6.85], [3.37, 1.92, 0.61], [9.22, 7.7, 9.54], [4.93, 0.06, 2.4]], "H": [[6.7, 7.1, 0.82], [4.23, 6.96, 6.58], [2.71, 4.13, 5.33], [2.82, 0.48, 8.5], [3.19, 1.02, 0.03], [5.79, 9.93, 0.49], [9.38, 8.48, 5.54], [2.74, 2.01, 4.06], [2.3, 8.56, 9.99], [2.05, 6.12, 7.38], [3.74, 7.72, 0.56], [2.58, 8.06, 7.75], [2.17, 0.66, 1.91], [4.07, 9.6, 5.1], [5.26, 8.42, 3.73], [4.62, 9.44, 7.25], [7.63, 9.32, 7.15], [4.85, 7.95, 2.11], [4.27, 1.27, 5.49], [5.29, 5.54, 3.17], [3.02, 5.1, 9.24], [7.77, 4.58, 5.62], [4.21, 4.57, 0.36], [4.65, 6.99, 8.97], [7.9, 6.29, 6.97], [1.42, 0.01, 5.29], [1.04, 8.41, 1.94], [8.06, 4.68, 8.24], [1.35, 1.7, 4.83], [5.79, 0.15, 8.33], [6.24, 0.44, 6.26], [9.12, 3.35, 7.89], [4.5, 9.16, 8.98], [6.82, 6.92, 4.07], [9.26, 8.05, 2.95], [7.96, 6.18, 9.05], [7.29, 2.72, 5.92], [6.13, 5.26, 7.25], [6.34, 9.13, 5.16], [6.45, 6.47, 5.71], [5.31, 4.85, 8.71], [2.9, 7.12, 9.14]], "Si": [[9.49, 2.44, 2.76], [0.42, 1.81, 6.95], [5.82, 3.42, 1.68], [9.11, 5.47, 2.05], [1.11, 4.35, 2.43], [6.75, 3.34, 3.83], [0.92, 2.87, 9.98], [1.66, 0.11, 7.66], [0.15, 6.32, 0.19], [7.46, 1.03, 4.15], [4.07, 3.68, 3.08], [7.63, 4.32, 0.54]]}}, "density": {"method": "It's an input.", "g_per_cm3": 2.15}, "pressure": {"method": "The static pressure at that density, in r²SCAN+rVV10 by our DFT code.", "known_error": "It was within 1.5 GPa of VASP's in 19 films. It depends on the quench, and isn't a prediction of a deposited film's stress.", "gpa": 6.0}, "thermal_conductivity": {"method": "Calculated by the harmonic theory of Allen and Feldman, in r²SCAN+rVV10 without spin, by our plane-wave PAW DFT code. That relaxed the cell's atoms again at its volume, to 0.003 eV/Å, and found its force constants by perturbation theory, at 500 eV and the k-point (¼, ¼, ¼). They were interpolated to 4×4×4 wavevectors. The long-ranged forces of the Born charges are left out in this cell, where the filled and empty levels at that k-point, which may be a defect's, lie within 0.5 eV, and the levels there are smeared by 0.05 eV. A mode's diffusivity sums its couplings to the others by the heat flux, and we gave that sum's delta function a Gaussian's standard deviation of 2.3 meV, which is four spacings of the lower half of the modes. The modes have Bose–Einstein statistics, and the structure is frozen at every temperature. Anharmonicity, the long free paths of sound waves, any electrons' heat and a film's interfaces are left out.", "known_error": "It failed its check, and can read far too low. For 17 films of silicon nitride, silicon and carbon at room temperature, it gave a median 0.7 of the measured value, and 0.4 to 1.0 for eight in ten. It told them apart no better than one constant does. Hydrogenated silicon came out at a third of the measured value, and a bulk diamond-like carbon at under a tenth. Three carbon films read 0.8 to 1.5 at room temperature, and 0.4 to 0.9 at 100 K.", "cautions": ["Some of these results are doubtful; see the notes after them."], "at_300_k_w_per_m_k": 1.01, "along_x_y_and_z_at_300_k_w_per_m_k": [1.07, 0.877, 1.08], "by_temperature_w_per_m_k": {"100 K": 0.374, "150 K": 0.594, "200 K": 0.77, "250 K": 0.905, "300 K": 1.01, "400 K": 1.15, "500 K": 1.24, "600 K": 1.3}, "notes_on_the_results": {"cautions": ["In this cell, halving or doubling the Gaussian changes the value at 100 K by 12%."]}}, "notes_on_the_results": {"remarks": ["The cells together hold free molecules, which a real film might lose: 1 C2H6."]}, "run_times": ["r²SCAN+rVV10 relaxation, perturbation theory and Allen–Feldman sums in our DFT code (131 atoms): 568 s on 16 vCPUs (AMD EPYC)."]}